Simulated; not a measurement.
{"formula": "SrMg2F6", "space_group": "P-31m", "property": "lattice thermal conductivity", "of": {"temperature_K": 600}, "method": {"name": "the phonons' Boltzmann equation with three-phonon, four-phonon and isotope scattering, and wave-like tunnelling between branches, on forces from r²SCAN", "program": "Our DFT code, phono3py 4.13 and FourPhonon 1.3, with our own scripts for the force constants", "known_error": "In our test of r²SCAN near 300 K on 7 crystals with such strongly damped phonons, it was typically a factor of 1.4 from the measured value, and mostly too low."}, "notes": ["The crystal is taken as perfectly ordered, and any mixing of its elements on one kind of site, as in a solid solution, would usually lower the conductivity, and greatly if their masses differ widely.", "The conductivity is a mean over directions, for the perfect lattice as it is at 0 K, whether or not that survives to this temperature.", "The force constants were fitted to the forces in 100 randomly displaced supercells, with Born charges found by perturbation theory in our DFT code with r²SCAN.", "The strongest bonds set the cubic forces' share, which says little of a loosely held atom.", "The carriers' medians are weighted by the heat that each mode carries, and that of the free path needn't be the product of the other two. These medians follow whichever modes still carry the heat, so more scattering can raise them.", "Branches are counted from the lowest at each wavevector.", "The phonons' mesh has 1,331 wavevectors, and a listed mode's share of the heat is that of all its equivalent wavevectors together. The modes nearest Γ also stand for the longer waves that the mesh misses, so their shares, and those of the lowest frequencies, depend on the mesh.", "Tunnelling between branches is in the conductivity, and is left out of the shares of the heat and of the medians.", "Wavevectors q are in the reciprocal axes of the conventional cell.", "The remaining notes are on the crystal's structure and ground state.", "The gap of a halide in r²SCAN is typically 25 to 35% too narrow, by our tests."], "caution": "Some of these results are doubtful; see the notes after them.", "values": {"conductivity_W_per_m_K": 2.8, "conductivity_by_axis_W_per_m_K": {"a": 3.1, "b": 3.1, "c": 2.1}, "isotopically_pure_conductivity_W_per_m_K": 2.8, "conductivity_in_100_nm_grains_W_per_m_K": 2.4, "conductivity_by_axis_within_one_100_nm_grain_W_per_m_K": {"a": 2.7, "b": 2.7, "c": 1.9}, "frequency_below_which_heat_is_carried_in_100_nm_grains_cm-1": {"50%": 75, "90%": 245}, "percent_of_heat_by_the_lowest_three_branches_in_100_nm_grains": 68, "lattice_thermal_diffusivity_mm2_per_s": 0.96, "isochoric_heat_capacity_MJ_per_m3_K": 2.9, "heat_carriers": {"median_free_path_nm": 8.2, "median_speed_km_per_s": 3.1, "median_lifetime_ps": 2.5, "percent_of_heat_capacity_that_carries_half_the_heat": 1.3}, "frequency_below_which_heat_is_carried_cm-1": {"50%": 69, "90%": 228}, "percent_of_heat_by_frequency_cm-1": {"0 to 50": 34, "50 to 100": 38, "100 to 150": 8, "150 to 200": 8, "200 to 250": 5, "250 to 300": 2, "300 to 350": 2, "over 350": 4}, "percent_of_heat_by_branch": {"1": 23, "2": 27, "3": 22, "4": 3, "5": 2, "6": 2, "7 to 27": 21}, "modes_that_carry_the_most_heat": [{"branch": 3, "at": "q = (1/11, 0, 0)", "equivalent_wavevectors": 6, "frequency_cm-1": 40, "speed_km_per_s": 5.9, "lifetime_ps": 13, "percent_of_heat": 5.7}, {"branch": 2, "at": "q = (1/11, 0, 1/11)", "equivalent_wavevectors": 12, "frequency_cm-1": 28, "speed_km_per_s": 4.1, "lifetime_ps": 12, "percent_of_heat": 4.3}, {"branch": 1, "at": "q = (1/11, 0, 1/11)", "equivalent_wavevectors": 12, "frequency_cm-1": 24, "speed_km_per_s": 3.1, "lifetime_ps": 20, "percent_of_heat": 4.2}, {"branch": 3, "at": "q = (1/11, 0, 1/11)", "equivalent_wavevectors": 12, "frequency_cm-1": 53, "speed_km_per_s": 5.9, "lifetime_ps": 4.4, "percent_of_heat": 3.2}, {"branch": 2, "at": "q = (1/11, 0, 0)", "equivalent_wavevectors": 6, "frequency_cm-1": 27, "speed_km_per_s": 4.0, "lifetime_ps": 14, "percent_of_heat": 2.8}, {"branch": 3, "at": "q = (0, 0, 1/11)", "equivalent_wavevectors": 2, "frequency_cm-1": 30, "speed_km_per_s": 5.0, "lifetime_ps": 16, "percent_of_heat": 1.6}, {"branch": 2, "at": "q = (2/11, 0, 1/11)", "equivalent_wavevectors": 12, "frequency_cm-1": 50, "speed_km_per_s": 4.2, "lifetime_ps": 5.4, "percent_of_heat": 1.6}, {"branch": 2, "at": "q = (1/11, 0, 2/11)", "equivalent_wavevectors": 12, "frequency_cm-1": 47, "speed_km_per_s": 4.2, "lifetime_ps": 4.7, "percent_of_heat": 1.4}], "heat_capacity_weighted_anharmonic_linewidth_percent_of_frequency": 5.5, "cubic_forces_at_classical_thermal_displacements_percent_of_harmonic": 27, "four_phonon_percent_of_heat_carrying_phonons_scattering": 15, "tunnelling_percent_of_conductivity": 20}, "structure": {"cell": {"a": 5.227, "c": 5.181}, "sites": [["Sr", "1a", 0, 0, 0], ["Mg", "2d", "1/3", "2/3", 0.5], ["F", "6k", 0.3681, 0, 0.2904]], "relaxed_in": "r²SCAN", "starting_structure": "a calculated one from the Alexandria database"}, "ground_state": {"method": "r²SCAN", "program": "our DFT code", "energy_above_hull_meV_per_atom": 21, "magnetic_order": "none"}, "repeats": [{"of": "the phonons' Boltzmann equation", "report": ["Lattice thermal conductivity at 600 K: 2.85 W/(m K), as a mean over directions. phono3py solved the phonons' Boltzmann equation with three-phonon and isotope scattering, and FourPhonon's rates of four-phonon scattering. The force constants were fitted to the forces of VASP's r²SCAN in 100 randomly displaced supercells, with Born charges found by perturbation theory in our DFT code with r²SCAN. VASP repeated the displaced supercells, on our DFT code's structure, and its restoring forces differ by 1.1%. The whole fit was made again, to its forces alone.", "It is 3.19 in the plane of a and b, and 2.18 along c.", "The heat capacity is 2.90 MJ/(m³ K). In displacements as large as classical thermal motion's, the cubic forces are 27% of the harmonic ones. The strongest bonds set that figure, which says little of a loosely held atom. Over all the modes, most of which carry little heat, the phonons' widths are on average 5.5% of their frequencies. Four-phonon collisions make 14% of the scattering of those that carry the heat.", "Half of the heat is carried by phonons below 69 cm⁻¹, and nine tenths below 229, in a spectrum that reaches 579. Half is carried by free paths of over 8.4 nm, in modes that hold 1.3% of the heat capacity. Half is carried by phonons that are faster than 3.0 km/s, and half by those that live longer than 2.6 ps. These medians follow whichever modes still carry the heat, so more scattering can raise them.", "It would be 14% higher without four-phonon scattering, the same with one isotope of each element, and the same by relaxation times. Tunnelling between modes gives 19% of it, or 0.55 W/(m K), which is left out of the shares of the heat above. Our own correction for the longest sound waves, which phono3py's mesh samples poorly, gives 8% of it. In grains of 100 nm, whose walls scatter every phonon, it is 2.49 W/(m K), or 87% as much. That includes 0.54 W/(m K) of tunnelling, which was calculated again with the walls' scattering added to the modes' widths. Tunnelling isn't calculated again for the mean values without four-phonon scattering and with one isotope of each element, but is held at 0.55 W/(m K).", "At 600 K its phonons are strongly damped. Heat then also shifts their frequencies, which is left out, and can change the value by a third or more.", "Any Born charges are our DFT code's, and the same programs solved the Boltzmann equation for both."], "run_times": {"this_calculation": ["phono3py and FourPhonon, phonon Boltzmann transport with three-phonon scattering and randomly sampled four-phonon processes, after a fit of force constants to given forces (9 atoms, 1,331 three-phonon q-points): 3.6 min on 16 vCPUs (Intel Xeon)."]}}], "notes_on_the_results": {"notes": ["The conductivity would be 15% higher without four-phonon scattering, and unchanged in the relaxation-time approximation.", "Our own correction for the longest sound waves, which phono3py's mesh samples poorly, gives 8% of the conductivity.", "The grains' walls are taken to scatter every phonon. The conductivity in grains includes 0.55 W/(m K) of tunnelling, which was calculated again with the walls' scattering added to the modes' widths. The values by axis within one grain include tunnelling.", "Tunnelling isn't calculated again for the mean values without four-phonon scattering and with one isotope of each element, but is held at 0.55 W/(m K).", "By the fitted force constants, the lowest optical mode at Γ is 106 cm⁻¹, with 65% of its kinetic energy on F and 35% on Sr; and the lowest mode of the waves that double the cell, at L, is 35 cm⁻¹, moving the atoms mostly perpendicular to c, with 51% of its kinetic energy on Sr, 38% on F and 11% on Mg. Under 40 cm⁻¹ the fit can be off by tens of cm⁻¹, and can hide a weak instability. A mode can be low because its atoms are heavy, so these shares needn't show which atom is held most loosely.", "At 600 K its phonons are strongly damped. Heat then also shifts their frequencies, which is left out, and can change the value by a third or more.", "A separate calculation of its harmonic spectrum, by frozen waves, found no imaginary mode at its own wavevectors."]}, "run_times": {"this_property": ["Our DFT code, r²SCAN single point, 92 runs: from 4 s (27 atoms, 9 k-points) to 75 s (36 atoms, 12 k-points) on 4 vCPUs, summing to 24 min.", "Our DFT code, r²SCAN single point, 12 runs (45 atoms, 12 k-points): 5 to 11 s each on 16 vCPUs, summing to 1.7 min.", "Our DFT code, r²SCAN DFPT permittivity and Born charges with their ground state (9 atoms, 81 k-points, further k-points of its own for the field's response): 9 s on 4 vCPUs (Intel Xeon 6975P-C).", "phono3py and FourPhonon, phonon Boltzmann transport with three-phonon scattering and randomly sampled four-phonon processes, after a fit of force constants to given forces (9 atoms, 1,331 three-phonon q-points): 5.7 min on 16 vCPUs (AMD EPYC)."]}}